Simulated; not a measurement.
{"title": "Ru dissolved in RhSi", "series": ["Guests in RhSi, between the sites", "Guests in RhSi, on the Rh site", "Guests in RhSi, on the Si site", "Ru in silicides, between the sites", "Ru in silicides, on a metal's site", "Ru in silicides, on a non-metal's site"], "method": "Plane-wave PAW DFT in our DFT code, in a neutral periodic cell of the ideal crystal, of fixed size, at 0 K, with no zero-point energy or spin–orbit coupling. The learned potential PET-OMat-S 1.0 proposed starting structures, and gives none of the values. r²SCAN relaxed them with quicker settings: a 2×2×2 k-mesh, a smearing of 0.2 eV, coarser grids, larger cores for a host's late metals, and plane waves that fade out around 390 eV. r²SCAN's energies are single points at those structures, on a 6×6×5 mesh (interpolated from a coarser one) with that cutoff at 450 eV and a search for lower electronic and magnetic states, and are extrapolated from a smearing of 0.1 eV to none. PBEsol, RPBE and optB86b-vdW gave single points on the coarse mesh, with spin only where r²SCAN has moments and with those structures stretched to each one's own lattice, and take r²SCAN's correction for the mesh.", "definitions": "A solution energy is that of putting one guest atom in the crystal, and is positive where that costs energy. The guest comes from hexagonal close-packed Ru. A removed host atom goes to a reservoir at either of two limits. Each is where the host meets that pure element (face-centred cubic Rh; diamond-cubic Si) or, if that comes first, where the other element's vacancies cost nothing. Each method has its own limits, which are named as in r²SCAN. These are outer bounds, which ignore antisites, the host's other compounds and any that the guest would form. A relaxation volume is by how much the defect would swell the crystal at a fixed shape (which the bulk modulus also assumes), from the cell's pressure. The strain energy is roughly what that swelling would take off the solution energy, and hasn't been taken off. A route's highest saddle includes the making of any vacancy, and so is its activation energy in equilibrium, along its easiest direction. Routes and sites that aren't listed aren't compared, and may be lower.", "known_errors": "These solution energies haven't been checked against measurements. Interstitials' barriers in compounds haven't been checked against measurements. In compounds, activation energies were on average 51% off the measured ones, and 9 of 10 were too high. That misses our mark for the values. In tests, a final mesh 1.6 times as dense moved 9 solution energies by 0.03 eV on average (0.9% of their size, and 0.06 eV at most). Cells of twice the size moved 15 solution energies by 0.05 eV on average (1.4% of their size, and 0.19 eV at most). VASP in our DFT code's place moved 9 solution energies by 0.01 eV on average (0.3% of their size, and 0.03 eV at most).", "host": {"name": "RhSi", "structure": "MnP type", "space_group": "Pnma (62)", "r²SCAN lattice constants, Å": [5.545, 3.092, 6.376], "r²SCAN bulk modulus, GPa": 218, "supercell": "96 sites, at least 11.26 Å from their images", "formation energy, eV per atom": {"r²SCAN": -0.85, "PBEsol": -0.88, "RPBE": -0.79, "optB86b-vdW": -0.78}, "r²SCAN mean Bader charges, e": {"Rh": -0.81, "Si": 0.81}, "r²SCAN chemical potentials, in eV from the pure elements'": {"Rh-rich": {"Rh": 0.0, "Si": -1.69}, "Si-rich": {"Rh": -1.69, "Si": 0.0}}}, "sites": {"on the Rh site": {"solution energy, eV": {"against pure Rh": {"r²SCAN": 0.51, "PBEsol": 0.51, "RPBE": 0.49, "optB86b-vdW": 0.52}, "Rh-rich": {"r²SCAN": 0.51, "PBEsol": 0.51, "RPBE": 0.49, "optB86b-vdW": 0.52}, "Si-rich": {"r²SCAN": -1.18, "PBEsol": -1.26, "RPBE": -1.09, "optB86b-vdW": -1.05}}, "agreement": "r²SCAN, PBEsol, RPBE and optB86b-vdW put its value against pure Rh from 0.49 to 0.52 eV, a spread of 6% of r²SCAN's value.", "in r²SCAN": {"guest's nearest atoms' distances, Å": {"Si": [2.41, 2.41, 2.41, 2.45, 2.48, 2.48], "Rh": [2.86, 2.87, 3.01, 3.01, 3.05, 3.05]}, "guest's Bader charge, e": -0.69, "guest's Bader volume, Å³": 16.4, "guest's moment, μB": 0.0, "relaxation volume, Å³": -0.3, "those distances in the perfect crystal, Å": {"Si": [2.41, 2.41, 2.42, 2.47, 2.51, 2.51], "Rh": [2.84, 2.84, 3.01, 3.01, 3.09, 3.09]}, "guest's distance from the site, Å": 0.02, "largest move of a host atom, Å": 0.04, "strain energy of the fixed cell, eV": 0.0, "atoms around the guest (x y z from it, Å)": "Si -1.05 1.52 1.55; Si -1.05 -1.52 1.55; Si -1.77 0.00 -1.64; Si 0.99 0.00 2.25; Si 1.72 1.52 -0.92; Si 1.72 -1.52 -0.92; Rh 2.79 0.00 0.62; Rh -2.81 0.00 0.61; Rh -0.04 1.55 -2.58; Rh -0.04 -1.55 -2.58; Rh -0.01 3.05 0.01; Rh -0.01 -3.05 0.01"}}, "on the Si site": {"solution energy, eV": {"against pure Si": {"r²SCAN": 3.96, "PBEsol": 4.19, "RPBE": 3.71, "optB86b-vdW": 3.84}, "Rh-rich": {"r²SCAN": 2.26, "PBEsol": 2.42, "RPBE": 2.13, "optB86b-vdW": 2.27}, "Si-rich": {"r²SCAN": 3.96, "PBEsol": 4.19, "RPBE": 3.71, "optB86b-vdW": 3.84}}, "agreement": "r²SCAN, PBEsol, RPBE and optB86b-vdW put its value against pure Si from 3.71 to 4.19 eV, a spread of 12% of r²SCAN's value.", "in r²SCAN": {"guest's nearest atoms' distances, Å": {"Si": [2.42, 2.42, 3.08, 3.09], "Rh": [2.53, 2.53, 2.59, 2.61, 2.73, 2.74]}, "guest's Bader charge, e": -0.18, "guest's Bader volume, Å³": 15.7, "guest's moment, μB": 0.52, "relaxation volume, Å³": 4.3, "those distances in the perfect crystal, Å": {"Rh": [2.41, 2.41, 2.42, 2.47, 2.51, 2.51], "Si": [2.66, 2.66, 3.09, 3.09]}, "guest's distance from the site, Å": 0.2, "largest move of a host atom, Å": 0.24, "strain energy of the fixed cell, eV": 0.01, "atoms around the guest (x y z from it, Å)": "Si -1.83 -1.42 -0.72; Si -1.83 1.43 -0.72; Rh -0.85 1.75 1.62; Rh -0.86 -1.74 1.63; Rh 1.95 0.00 -1.70; Rh -0.79 0.01 -2.49; Rh 1.93 -1.68 0.96; Rh 1.93 1.69 0.96; Si 0.21 -3.08 -0.04; Si 0.21 3.09 -0.04; Si -2.51 0.00 2.41"}}, "added, as an interstitial": {"solution energy, eV": {"r²SCAN": 3.09, "PBEsol": 3.19, "RPBE": 2.85, "optB86b-vdW": 2.95}, "agreement": "r²SCAN, PBEsol, RPBE and optB86b-vdW put it from 2.85 to 3.19 eV, a spread of 11% of r²SCAN's value.", "in r²SCAN": {"form": "The guest is on a site of Rh, 0.01 Å from its centre. An atom of Rh (2.6 Å from the guest) lies off the sites, 2.19 Å from an atom of Si.", "guest's nearest atoms' distances, Å": {"Si": [2.38, 2.39, 2.4, 2.45, 2.66, 2.66], "Rh": [2.61, 2.85, 2.85]}, "guest's Bader charge, e": -0.64, "guest's Bader volume, Å³": 16.4, "guest's moment, μB": 0.0, "relaxation volume, Å³": 19.8, "atoms around the guest (x y z from it, Å)": "Si 1.04 -1.52 -1.51; Si 1.03 1.52 -1.51; Si 1.67 0.00 1.72; Si -1.01 0.00 -2.24; Rh -1.72 0.00 1.97; Si -1.73 1.85 0.80; Si -1.73 -1.85 0.81; Rh -2.78 0.00 -0.62; Rh 2.79 0.00 -0.59; Rh 0.02 -3.14 -0.01; Rh 0.02 3.14 -0.01; Rh 0.05 -1.83 2.64; Rh 0.05 1.83 2.64", "strain energy of the fixed cell, eV": 0.2}}}, "compared": {"Rh-rich": {"lowest of these sites": {"r²SCAN": "Rh site", "PBEsol": "Rh site", "RPBE": "Rh site", "optB86b-vdW": "Rh site"}, "each route's highest saddle over the guest on its lowest site, eV": {"as an interstitial": {"r²SCAN": 3.86, "PBEsol": 4.0, "RPBE": 3.58, "optB86b-vdW": 3.75}, "by Rh vacancies": {"r²SCAN": 5.75, "PBEsol": 5.72, "RPBE": 5.26, "optB86b-vdW": 5.41}}, "lowest of these routes": {"r²SCAN": "as an interstitial", "PBEsol": "as an interstitial", "RPBE": "as an interstitial", "optB86b-vdW": "as an interstitial"}}, "Si-rich": {"lowest of these sites": {"r²SCAN": "Rh site", "PBEsol": "Rh site", "RPBE": "Rh site", "optB86b-vdW": "Rh site"}, "each route's highest saddle over the guest on its lowest site, eV": {"as an interstitial": {"r²SCAN": 5.55, "PBEsol": 5.77, "RPBE": 5.16, "optB86b-vdW": 5.31}, "by Rh vacancies": {"r²SCAN": 4.06, "PBEsol": 3.95, "RPBE": 3.68, "optB86b-vdW": 3.84}}, "lowest of these routes": {"r²SCAN": "by Rh vacancies", "PBEsol": "by Rh vacancies", "RPBE": "by Rh vacancies", "optB86b-vdW": "by Rh vacancies"}}}, "run_times": ["r²SCAN relaxation of the perfect supercell, in our DFT code (96 atoms): 36 s on 16 vCPUs (AMD EPYC).", "r²SCAN single points at the full cutoff, on the fine mesh with a search for lower electronic states, and on the coarse mesh, in our DFT code, 11 runs (96 to 97 atoms): 29 to 74 s each on one H100.", "single points in PBEsol, RPBE, optB86b-vdW, in our DFT code, 4 runs (96 to 97 atoms): 8 to 77 s each on one H100.", "relaxations of a reference crystal or molecule in each functional, in our DFT code, 8 runs (1 to 8 atoms): 6 to 69 s each on 8 vCPUs (AMD EPYC).", "a search for single sites' forms with the learned potential PET-OMat-S 1.0, which only proposes structures, 2 runs (96 atoms): 39 to 140 s each on 4 vCPUs (AMD EPYC, Intel Xeon).", "r²SCAN relaxations of one site, in our DFT code, 2 runs (96 atoms): 94 to 168 s each on 8 vCPUs (AMD EPYC 9755).", "a search for forms and paths with the learned potential PET-OMat-S 1.0, which only proposes structures, 2 runs (97 atoms): 778 to 1,061 s each on 8 vCPUs (AMD EPYC, Intel Xeon).", "a stretch of the search for the lowest path, which is many r²SCAN relaxations and elastic bands, in our DFT code (97 atoms): 582 s on one H100."]}